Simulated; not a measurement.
{"formula": "La3Co4Si4", "space_group": "Immm", "property": "relaxed structure and formation energy", "method": {"name": "r²SCAN", "program": "dft", "known_error": "On magnetic metals in our tests, it missed measured formation enthalpies by 0.08 eV per atom and volumes by 2% on average. Its competing phases and elements may have used any of our builds. Put on one zero, their energies agreed within 0.13 meV per atom in nine of ten, but about one magnetic run in fifty ended in another state."}, "notes": ["A learned potential took the relaxation's first steps, and DFT finished it. No distortion of lower symmetry was looked for, except any that an order of spins or orbitals brings, so the crystal may be unstable against one.", "The hull is built from a list of measured and predicted phases of these elements, in the same method. Most of those were relaxed by a learned potential and then loosely by DFT, which in a few left the potential's cell as it was.", "In our tests the cohesive energies of 22 transition metals missed by 0.4 eV per atom on average, and a compound carries its elements' errors in proportion.", "The states at the Fermi level are averaged over about 0.1 eV.", "A label such as La1 counts that element's sites, in the structure's order.", "The formation energy is relative to double hcp La, ferromagnetic fcc Co (lower in r²SCAN than its usual form) and diamond Si.", "r²SCAN puts the magnetic metals Cr, Fe and Co too low in energy beside many of their compounds, so one that has been made can seem unstable, most of all where that element is among its competing phases. In our tests, the formation energies of CoSb, Co₂P, Zr₂Co, HfCo₂, FeGe, FeSi and Cr₃Si lay about 0.1 to 0.2 eV per atom above measured ones, but those of Pt's alloys with Cr or Fe (CrPt₃, FePt, FePt₃ and Fe₃Pt) lay about as far below.", "r²SCAN can give a metal moments that are too large, or that the real one lacks, and can choose the wrong order."], "caution": "Some of these results are doubtful; see the notes after them.", "structure": {"cell": {"a": 4.097, "b": 4.202, "c": 23.415}, "sites": [["La", "2a", 0, 0, 0], ["La", "4j", 0.5, 0, 0.1508], ["Co", "4i", 0, 0, 0.2486], ["Co", "4j", 0.5, 0, 0.399], ["Si", "4i", 0, 0, 0.4475], ["Si", "4j", 0.5, 0, 0.2961]], "relaxed_in": "r²SCAN", "before_relaxation": {"source": "a calculated one from the Alexandria database", "space_group": "Immm", "cell": {"a": 4.04, "b": 4.134, "c": 23.883}, "sites": [["La", "2a", 0, 0, 0], ["La", "4j", 0.5, 0, 0.1477], ["Co", "4i", 0, 0, 0.2491], ["Co", "4j", 0.5, 0, 0.3987], ["Si", "4i", 0, 0, 0.449], ["Si", "4j", 0.5, 0, 0.2978]]}}, "values": {"formation_energy_eV_per_atom": -0.544, "energy_above_hull_meV_per_atom": 103, "cohesive_energy_eV_per_atom": 5.03, "band_gap_eV": 0.0, "states_at_fermi_level_per_eV_per_atom": 0.7, "unenhanced_sommerfeld_coefficient_mJ_per_K2_per_mol_of_atoms": 1.64, "density_g_per_cm3": 6.3, "volume_Å3_per_atom": 18.32, "magnetic_order": "antiferromagnetic", "kind_of_order_is_decided_in_this_method": true, "net_moment_μB_per_formula_unit": 0.0, "dimensions_of_bonding": 3, "is_polar": false, "nearest_neighbours_Å": {"Co–Si": 2.33, "La–Co": 3.07}, "neighbours": {"La1": "4 Co at 3.16 Å and 8 Si at 3.18 Å", "La2": "8 Co (2 at 3.07 and 6 at 3.16 Å) and 6 Si (2 at 3.12 and 4 at 3.19 Å) [1 more Si at 3.40 Å]", "Co1": "4 Si (2 at 2.33 and 2 at 2.35 Å), 4 Co at 2.94 Å and 4 La (2 at 3.07 and 2 at 3.16 Å)", "Co2": "3 Si (2 at 2.34 and 1 at 2.41 Å) and 6 La at 3.16 Å", "Si1": "2 Co at 2.34 Å, 1 Si at 2.46 Å and 6 La (2 at 3.12 and 4 at 3.18 Å)", "Si2": "5 Co (2 at 2.33, 2 at 2.35 and 1 at 2.41 Å) and 4 La at 3.19 Å [1 more La at 3.40 Å]"}, "lowest_mixture_of_other_formulas": [{"formula": "LaCoSi", "space_group": "P4/nmm", "share_of_atoms": 0.545, "formation_energy_eV_per_atom": -0.642, "structure_is_from": "the Materials Project"}, {"formula": "LaCo2Si2", "space_group": "I4/mmm", "share_of_atoms": 0.455, "formation_energy_eV_per_atom": -0.653, "structure_is_from": "the Materials Project"}], "energy_above_that_mixture_meV_per_atom": 103}, "notes_on_the_results": {"notes": ["Another structure of this formula, one from Alexandria in space group I-43m, lies 58 meV per atom below the crystal. That structure has a formation energy of −0.602 eV per atom and 17.8 Å³ per atom, and is listed with 11 atoms in its primitive cell. On its own mesh of k-points, that structure's gap is zero in r²SCAN.", "The relaxed crystal is itself among the listed phases, one built by analogy."]}, "run_times": {"relaxation_and_ground_state": ["The learned potential PET-OMat, first guess at the structure, which DFT may not use (11 atoms): 6 s on 4 vCPUs (AMD EPYC).", "r²SCAN single point (11 atoms, 49 k-points, spin-polarised): 4.2 min on 4 vCPUs (Intel Xeon).", "r²SCAN relaxation, 4 runs (spin-polarised): from 36 s (11 atoms, 200 k-points, 7 steps) to 81 s (22 atoms, 240 k-points, 5 steps) on 16 vCPUs (Intel Xeon), summing to 3.4 min.", "r²SCAN single point, 7 runs (11 atoms, 200 k-points, light settings): from 21 s to 84 s (spin-polarised) on 4 vCPUs (Intel Xeon), summing to 6.4 min.", "r²SCAN single point, 17 runs (spin-polarised): from 8 s (22 atoms, 100 k-points, light settings) to 58 s (11 atoms, 480 k-points) on 16 vCPUs, summing to 7.9 min.", "r²SCAN relaxation (22 atoms, 98 k-points, spin-polarised, 7 steps): 12 min on 16 vCPUs (Intel Xeon).", "r²SCAN single point with band energies (22 atoms, 240 k-points, bands at 129 k-points, spin-polarised): 49 s on 16 vCPUs (AMD EPYC).", "Together these used 7.1 vCPU-hours."]}}